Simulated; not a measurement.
{"formula": "NaOsAsO6", "space_group": "C2", "property": "refractive index and optical absorption", "method": {"name": "r²SCAN by independent particles, moved to HSE06's gap, without excitons, local fields, phonons or spin–orbit coupling", "program": "dft", "known_error": "We have no test on magnets, and in our tests on 54 other crystals with direct gaps over 1.2 eV, it missed the refractive index measured below the gap by 3% on average."}, "notes": ["Spin–orbit coupling, which is left out, may change the gap and this spectrum.", "The onsets share the error of HSE06's gap. In our one test on a magnet of a 4d or 5d metal HSE06's gap was about 2 eV wider than the measured one, and in 44 magnetic insulators of 3d metals it missed by 0.7 eV on average.", "The remaining notes are on the crystal's structure and ground state.", "With spin–orbit coupling a gap in r²SCAN is usually too narrow, so it needn't be nearer the real one than the gap without.", "The magnetic orders were compared without spin–orbit coupling, which is strong on Os, and can change which is lowest.", "r²SCAN can choose the wrong magnetic order, or give one to a crystal that really has none."], "caution": "Some of these results are doubtful; see the notes after them.", "structure": {"cell": {"a": 11.343, "b": 8.698, "c": 5.024, "beta": 115.81}, "sites": [["Na", "2a", 0, 0, 0], ["Na", "2b", 0, 0.4961, 0.5], ["Os", "4c", 0.2493, 0.8316, 0.7729], ["As", "4c", 0.2368, 0.1637, 0.7127], ["O", "4c", 0.145, 0.3082, 0.4553], ["O", "4c", 0.1451, 0.9994, 0.5142], ["O", "4c", 0.1475, 0.1806, 0.9398], ["O", "4c", 0.1493, 0.5007, 0.0484], ["O", "4c", 0.1497, 0.8028, 0.9761], ["O", "4c", 0.1535, 0.6849, 0.4669]], "relaxed_in": "r²SCAN", "starting_structure": "a calculated one from the Alexandria database"}, "values": {"refractive_index_at_long_wavelengths": 2.4, "electronic_permittivity": 5.74, "refractive_index_at_589_nm": 2.08, "refractive_index_at_589_nm_by_polarisation": {"along b": 2.15, "at 26° from c": 2.45, "at 52° from a": 2.14}, "birefringence_at_long_wavelengths": 0.643, "birefringence_at_589_nm": 0.305, "abbe_number": null, "onset_of_direct_absorption_at_1_per_μm_eV": 1.92, "onset_above_band_gap_eV": 0.04, "onset_of_direct_absorption_at_10_per_μm_eV": 1.93, "direct_absorption_at_589_nm_per_μm": 38, "efficiency_of_an_ideal_solar_cell_0.5_μm_thick_by_direct_absorption_percent": 23.8}, "ground_state": {"method": "r²SCAN", "program": "dft", "energy_above_hull_meV_per_atom": 50, "magnetic_order": "antiferromagnetic", "kind_of_order_is_decided_in_this_method": false}, "notes_on_the_results": {"notes": ["Every transition is moved up by 1.18 eV, which makes the least direct gap 1.92 eV, as in HSE06. The band gap in HSE06 is 1.88 eV, and without phonons nothing is absorbed between the two.", "The transition across r²SCAN's least direct gap is weak: its Kane energy 2|p|²/m is 0.12 eV, as a mean over polarisations. That is summed over the 2 transitions within about 0.03 eV of the lowest. No transition at that point up to 3.0 eV higher has a mean Kane energy of 1 eV. But absorption is strong just above that gap, so the transition across the least direct gap doesn't describe the edge.", "The polarisations' onsets lie close together: their spread, from where one reaches 1 per μm to where all do, is 0.06 eV.", "Up to 9 eV, the mean ε₂, smoothed by 0.1 eV, has peaks of 7.0 at 2.0 eV and 4.4 at 4.4 eV.", "Light of 589 nm lies above the direct gap, so the index there is the real part of a complex one, which we haven't tested and which can change fast with the wavelength. The mean index doesn't rise from 656 nm to 486, where it is 3.60 and 2.09, so it has no Abbe number.", "Sunlight (AM1.5G) offers 17.5 mA/cm² above the band gap of 1.88 eV, of which a film 500 nm thick on a mirror, with no reflection at its front, absorbs 16.4. With only the radiative loss of a perfect absorber with that gap, a film's efficiency would be 23.8%. That is as uncertain as the absorption near the edge.", "The shift exceeds the gap that it corrects, so the strength of the absorption near the edge is uncertain. Where that absorption is strong, the index is uncertain too, even at long wavelengths. In a magnet one shift for all transitions is crude, and those within an ion's own shell, which colour many such crystals, are missing. If p, d or f levels of Os form a band edge, spin–orbit coupling mixes them, which can brighten a weak or forbidden transition, though not one that parity forbids.", "The remaining notes are on the crystal's structure and ground state.", "The crystal's relaxation began in space group P312 with 9 atoms in the primitive cell, and didn't keep that symmetry.", "The magnetic order is undecided, since the states that were compared may fill their orbitals differently.", "Against the structure on which the magnetic orders were first compared, the lowest one's relaxation shifts atoms by up to 0.18 Å.", "The ground state's band edges weren't searched for again with spin–orbit coupling, so its gap with that may be too wide.", "Without a U, the gap in r²SCAN of a compound with moments on an open d shell can be several times too narrow."]}, "run_times": {"this_property": ["HSE06 single point with band energies (36 atoms, 16 k-points, bands at 6 k-points, spin-polarised): 3.2 min on 16 vCPUs (Intel Xeon).", "r²SCAN single point with independent-particle optics (36 atoms, 128 k-points, 272 bands, k·p interpolation between the k-points, spin-polarised): 5.6 min on 16 vCPUs (Intel Xeon).", "r²SCAN single point with independent-particle optics (36 atoms, 128 k-points, 1 k-point for the optics, 65 empty bands, spin-polarised): 5.0 min on 16 vCPUs (Intel Xeon).", "Together these used 3.7 vCPU-hours."]}}